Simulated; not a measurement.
{"material": "amorphous SiO₂/largely crystalline HfO₂ with an oxide layer of 75% Ge and 25% B", "family": "dipole layers between amorphous silica and largely crystalline hafnia", "design": {"dopant": "Ge", "codopant": "B", "share": 25}, "added_cations_1e14_per_cm2": {"B": 1.81, "Ge": 5.44}, "method": "Learned potentials made this structure. NEP89 quenched the two films, and PET-MAD relaxed them, and then, with every mass set to 25 u, melted the middle of the stack at 5000 K, held it at 3200 K for 4.5 ps, cooled it to 1400 K in 9 ps and then to 100 K, and relaxed it. r²SCAN at 500 eV (PAW, Γ point, dipole correction) then relaxed it for up to 12 steps, towards 0.12 eV/Å. Atoms tagged 0 stayed where the potentials put them, and those tagged 2 moved as one body. The undoped stacks' and crystalline oxides' values were calculated beforehand in the DFT code, with the same PAW files. A threshold shift is the vacuum step of a blank, which is the same stack with a layer of HfO₂, less this stack's.", "check_against_measurements": "This method missed its check: for six elements, differences between mean shifts were 0.32 V off, where 0.25 was allowed and predicting no change gives 0.44. That supports a large change's direction, and not its size. The other quantities are unchecked. No measured shift was compared for B. No measured shift was compared for Ge.", "limits": "There is no silicon channel, gate metal or fixed charge, and the layer was put at the interface by hand. The potentials have no explicit long-range electrostatics. PET-MAD's energies favour large dipoles more than r²SCAN's do, so it probably exaggerates differences between layers. The slab's free faces can set its gap. The melt's height is fixed by an assumed volume for each oxide, which the added thickness mostly repeats.", "note": "This is one small glass. Its step scatters from glass to glass by 0.6 to 1.2 V, depending on the layer, so only the mean of many is a prediction. A state's shares are as the DFT code divides it among the atoms, and another division would give other shares.", "zero_of_the_shifts": "The blank only adds HfO₂ to HfO₂, which should shift nothing, yet its vacuum step lies 0.26 ± 0.05 V from that of the stack with no layer, for an unknown cause. So the zero of these shifts is unsure by about that much, and those from the blank were mostly more negative than the measured ones. This layer's mean shift is negative from the blank and positive from the stack with no layer, so the calculation doesn't show which way it moves a threshold.", "threshold_shift_of_all_cells_V": {"mean": -0.161, "standard_error": 0.087, "cells": 124, "mean_from_the_stack_with_no_layer": 0.099}, "r2SCAN": {"vacuum_step_hafnia_less_silica_eV": -0.944, "slab_gap_eV": 3.256, "highest_filled_state_shares": {"Si": 0.0, "O": 0.93, "Hf": 0.07, "B": 0.0, "Ge": 0.0}, "lowest_empty_state_shares": {"Si": 0.01, "O": 0.55, "Hf": 0.04, "B": 0.01, "Ge": 0.38}, "threshold_shift_V": -0.429, "largest_force_left_eV_per_angstrom": 0.084, "dopants": {"B": {"effective_coordination_number": 2.98, "oxygen_bond_angstrom": 1.382, "share_of_its_oxygens_on_Si": 0.0, "share_of_its_oxygens_on_Hf": 0.33}, "Ge": {"effective_coordination_number": 4.23, "oxygen_bond_angstrom": 1.788, "share_of_its_oxygens_on_Si": 0.11, "share_of_its_oxygens_on_Hf": 0.42}}, "Si_O_Si_bridges": 46, "oxygens_on_one_Si": 4, "O_O_bonds": 0}, "structure_from_the_learned_potentials": {"cell_angstrom": [10.5, 10.5, 29.0], "elements": "Si Si Si O Si O Si O O O O Si Si Si Si O O Si O Si Si O O Si O Si O O Si O O Si O Si O Si Si O Si Si Si O O O O O O O O Si O O O O Si O O O O O O O O O O O O O O O O O O Hf Hf O O O O O O O O O Hf O O O O O O O O Hf O O O Hf O Hf O O Hf O Hf Hf Hf O O O Hf O O Hf Hf O O Hf O O Hf Hf O O O Hf Hf O O Hf Hf O Hf O O O O Hf Hf O O Hf O O O O B O O O O B O O O Ge O Ge O O O Ge O Ge O Ge Ge", "tags": "10111100011101110101110110100110100001000111000001010100100100000101011121111211211122212221211122121122112222222211222211212111121121211212122111111111111111111111111", "positions_angstrom": [[2.89, 6.651, 11.561], [4.583, 10.281, 6.2], [5.717, 6.027, 11.172], [0.586, 0.549, 10.996], [9.372, 9.337, 13.439], [8.273, 3.971, 10.185], [7.96, 3.932, 8.585], [3.571, 0.845, 5.442], [2.392, 4.998, 7.704], [1.812, 2.524, 12.018], [5.882, 6.826, 9.773], [8.136, 6.322, 13.21], [2.43, 1.911, 5.959], [2.052, 1.038, 11.362], [4.514, 3.255, 10.458], [2.957, 0.926, 10.01], [4.439, 0.126, 7.803], [1.746, 3.989, 11.312], [9.932, 1.533, 7.458], [9.334, 4.91, 10.977], [9.768, 10.205, 10.724], [4.422, 6.47, 12.016], [4.771, 2.489, 8.98], [2.075, 9.255, 13.265], [5.556, 4.449, 10.769], [3.667, 1.329, 8.604], [2.955, 6.66, 9.924], [2.744, 3.464, 5.53], [8.448, 7.494, 6.756], [8.89, 7.757, 13.533], [2.652, 0.082, 12.516], [3.612, 7.319, 6.487], [2.008, 5.384, 12.112], [7.721, 10.218, 6.018], [0.664, 5.128, 5.838], [2.115, 6.365, 8.535], [6.062, 6.389, 8.225], [6.185, 3.212, 13.865], [2.249, 4.91, 6.079], [8.604, 1.15, 8.312], [9.87, 1.815, 5.854], [3.004, 3.862, 10.278], [10.291, 8.772, 10.169], [9.056, 6.417, 10.388], [9.361, 3.34, 5.517], [0.924, 1.578, 5.389], [7.606, 2.42, 8.127], [9.434, 7.773, 8.034], [8.337, 8.736, 5.716], [9.962, 7.371, 9.463], [4.711, 6.505, 7.365], [4.566, 2.302, 11.844], [7.852, 10.403, 7.631], [8.867, 9.911, 12.014], [9.651, 4.77, 6.26], [9.295, 4.494, 7.833], [0.652, 6.366, 9.131], [6.132, 10.405, 5.673], [3.072, 6.178, 5.43], [9.112, 5.156, 12.575], [4.128, 8.732, 5.9], [7.008, 7.414, 7.45], [8.808, 6.131, 5.926], [6.715, 4.896, 8.215], [2.352, 7.602, 7.496], [0.486, 9.33, 13.473], [8.712, 0.802, 5.275], [2.348, 7.978, 12.294], [2.51, 1.845, 7.586], [8.881, 0.676, 9.8], [6.915, 6.412, 12.169], [0.253, 4.168, 10.726], [8.644, 1.661, 23.652], [8.502, 6.817, 16.283], [8.233, 10.279, 19.581], [1.434, 10.34, 18.198], [7.274, 8.539, 19.748], [8.613, 3.412, 21.697], [9.786, 3.246, 18.06], [7.02, 5.089, 19.825], [0.959, 8.647, 23.725], [1.676, 3.605, 18.607], [4.33, 1.361, 14.894], [9.741, 5.11, 19.94], [4.768, 5.149, 22.182], [8.647, 8.653, 23.661], [8.611, 10.4, 21.705], [4.784, 3.536, 18.28], [5.888, 3.402, 21.885], [3.398, 1.653, 23.664], [8.616, 6.911, 21.696], [4.594, 1.507, 19.919], [0.643, 6.905, 21.896], [3.346, 3.261, 19.661], [4.131, 0.888, 17.29], [2.119, 1.529, 19.88], [3.399, 8.644, 23.652], [7.357, 6.902, 23.278], [2.052, 8.634, 20.043], [10.023, 5.157, 22.183], [7.282, 1.687, 19.767], [7.684, 5.897, 14.697], [7.352, 3.407, 23.278], [3.364, 6.882, 21.704], [3.495, 7.085, 19.554], [3.168, 10.254, 19.46], [10.024, 8.652, 22.195], [3.358, 10.406, 21.707], [3.359, 3.393, 21.698], [3.397, 5.14, 23.658], [10.024, 1.654, 22.19], [0.957, 1.655, 23.72], [0.954, 5.155, 23.716], [7.355, 10.404, 23.286], [0.777, 8.407, 18.497], [8.62, 3.412, 15.263], [0.636, 3.404, 21.899], [2.108, 10.4, 23.295], [6.208, 8.65, 23.709], [0.637, 10.402, 21.912], [8.426, 3.352, 19.579], [0.334, 5.083, 18.188], [6.202, 5.153, 23.707], [6.723, 1.72, 16.178], [8.644, 5.161, 23.648], [5.895, 1.706, 18.227], [8.225, 6.9, 19.605], [6.816, 10.427, 18.02], [9.395, 0.318, 17.838], [2.107, 6.896, 23.288], [8.07, 0.073, 16.364], [0.966, 7.957, 16.438], [4.767, 1.654, 22.188], [9.797, 8.759, 19.94], [6.205, 1.66, 23.711], [9.816, 1.65, 20.089], [4.556, 8.732, 20.056], [4.775, 8.648, 22.185], [0.598, 1.665, 18.567], [5.883, 10.403, 21.901], [8.841, 10.362, 14.546], [2.108, 3.4, 23.286], [5.889, 6.899, 21.887], [4.102, 5.166, 20.147], [3.314, 3.73, 14.021], [2.805, 9.292, 14.717], [3.632, 1.351, 16.108], [7.172, 3.495, 17.862], [7.942, 8.633, 16.302], [1.685, 6.455, 18.779], [9.976, 5.188, 16.228], [9.809, 4.035, 15.476], [7.269, 6.234, 17.688], [0.424, 3.446, 14.899], [3.223, 8.523, 17.756], [4.584, 2.563, 13.599], [2.352, 1.946, 16.145], [6.876, 3.352, 15.489], [9.665, 6.97, 18.081], [2.557, 4.758, 16.386], [4.667, 6.134, 17.906], [4.133, 5.575, 16.301], [3.741, 6.971, 15.374], [2.12, 3.462, 15.272], [5.652, 4.62, 16.113], [2.657, 8.219, 16.098], [6.069, 4.917, 18.249]]}, "structure_after_r2SCAN": {"cell_angstrom": [10.5, 10.5, 29.0], "elements": "Si Si Si O Si O Si O O O O Si Si Si Si O O Si O Si Si O O Si O Si O O Si O O Si O Si O Si Si O Si Si Si O O O O O O O O Si O O O O Si O O O O O O O O O O O O O O O O O O Hf Hf O O O O O O O O O Hf O O O O O O O O Hf O O O Hf O Hf O O Hf O Hf Hf Hf O O O Hf O O Hf Hf O O Hf O O Hf Hf O O O Hf Hf O O Hf Hf O Hf O O O O Hf Hf O O Hf O O O O B O O O O B O O O Ge O Ge O O O Ge O Ge O Ge Ge", "tags": "10111100011101110101110110100110100001000111000001010100100100000101011121111211211122212221211122121122112222222211222211212111121121211212122111111111111111111111111", "positions_angstrom": [[2.944, 6.58, 11.534], [4.583, 10.281, 6.2], [5.761, 5.954, 11.161], [0.583, 0.523, 11.058], [9.442, 9.14, 13.348], [8.312, 3.946, 10.166], [7.96, 3.932, 8.585], [3.571, 0.845, 5.442], [2.392, 4.998, 7.704], [1.845, 2.49, 12.004], [5.888, 6.793, 9.778], [8.202, 6.152, 13.153], [2.43, 1.911, 5.959], [2.067, 0.997, 11.366], [4.561, 3.206, 10.46], [2.936, 0.886, 9.989], [4.439, 0.126, 7.803], [1.793, 3.952, 11.298], [9.932, 1.533, 7.458], [9.412, 4.86, 10.921], [9.807, 10.156, 10.689], [4.465, 6.378, 12.006], [4.771, 2.489, 8.98], [2.143, 9.16, 13.209], [5.62, 4.377, 10.774], [3.667, 1.329, 8.604], [2.982, 6.598, 9.902], [2.744, 3.464, 5.53], [8.448, 7.494, 6.756], [8.976, 7.566, 13.478], [2.672, 0.045, 12.527], [3.612, 7.319, 6.487], [2.036, 5.342, 12.115], [7.721, 10.218, 6.018], [0.664, 5.128, 5.838], [2.115, 6.365, 8.535], [6.062, 6.389, 8.225], [6.342, 2.892, 13.732], [2.249, 4.91, 6.079], [8.604, 1.15, 8.312], [9.87, 1.815, 5.854], [3.067, 3.842, 10.297], [10.404, 8.77, 10.091], [9.118, 6.397, 10.399], [9.361, 3.34, 5.517], [0.924, 1.578, 5.389], [7.606, 2.42, 8.127], [9.434, 7.773, 8.034], [8.337, 8.736, 5.716], [9.988, 7.362, 9.45], [4.711, 6.505, 7.365], [4.623, 2.155, 11.743], [7.852, 10.403, 7.631], [8.9, 9.708, 11.931], [9.651, 4.77, 6.26], [9.295, 4.494, 7.833], [0.654, 6.344, 9.1], [6.132, 10.405, 5.673], [3.072, 6.178, 5.43], [9.206, 5.025, 12.519], [4.128, 8.732, 5.9], [7.008, 7.414, 7.45], [8.808, 6.131, 5.926], [6.715, 4.896, 8.215], [2.352, 7.602, 7.496], [0.551, 9.164, 13.395], [8.712, 0.802, 5.275], [2.431, 7.955, 12.169], [2.51, 1.845, 7.586], [8.918, 0.652, 9.789], [6.984, 6.31, 12.124], [0.332, 4.135, 10.636], [8.743, 1.265, 23.477], [8.659, 6.487, 16.165], [8.324, 9.891, 19.429], [1.54, 9.957, 18.016], [7.377, 8.147, 19.589], [8.713, 3.016, 21.522], [9.906, 2.861, 17.863], [7.108, 4.702, 19.662], [1.058, 8.251, 23.55], [1.779, 3.233, 18.476], [4.444, 1.06, 14.722], [9.847, 4.715, 19.769], [4.867, 4.753, 22.007], [8.746, 8.258, 23.486], [8.71, 10.005, 21.53], [4.903, 3.165, 18.116], [5.987, 3.007, 21.71], [3.497, 1.258, 23.489], [8.716, 6.516, 21.521], [4.7, 1.116, 19.742], [0.743, 6.51, 21.721], [3.459, 2.876, 19.488], [4.247, 0.532, 17.101], [2.232, 1.136, 19.702], [3.499, 8.249, 23.477], [7.457, 6.507, 23.103], [2.153, 8.255, 19.876], [10.123, 4.762, 22.008], [7.39, 1.323, 19.591], [7.748, 5.638, 14.601], [7.452, 3.011, 23.103], [3.464, 6.487, 21.529], [3.598, 6.695, 19.379], [3.278, 9.861, 19.291], [10.123, 8.256, 22.02], [3.458, 10.01, 21.532], [3.458, 2.998, 21.523], [3.497, 4.744, 23.483], [10.124, 1.259, 22.015], [1.056, 1.26, 23.545], [1.054, 4.759, 23.541], [7.454, 10.009, 23.111], [0.877, 8.037, 18.343], [8.739, 3.096, 15.069], [0.735, 3.009, 21.724], [2.208, 10.005, 23.12], [6.308, 8.254, 23.534], [0.736, 10.006, 21.737], [8.549, 2.97, 19.394], [0.46, 4.707, 18.023], [6.302, 4.758, 23.532], [6.826, 1.372, 16.022], [8.744, 4.766, 23.474], [5.998, 1.339, 18.066], [8.323, 6.505, 19.448], [6.889, 10.046, 17.877], [9.492, -0.054, 17.705], [2.206, 6.501, 23.114], [8.155, -0.272, 16.256], [1.062, 7.578, 16.273], [4.866, 1.258, 22.013], [9.896, 8.39, 19.778], [6.304, 1.264, 23.536], [9.929, 1.281, 19.917], [4.658, 8.341, 19.883], [4.875, 8.253, 22.01], [0.717, 1.284, 18.402], [5.982, 10.008, 21.726], [8.913, 10.163, 14.444], [2.207, 3.005, 23.112], [5.989, 6.503, 21.712], [4.198, 4.774, 19.97], [3.483, 3.509, 13.96], [2.883, 9.067, 14.65], [3.748, 1.025, 15.934], [7.299, 3.141, 17.666], [8.111, 8.294, 16.182], [1.793, 6.084, 18.617], [10.106, 4.838, 16.064], [9.933, 3.696, 15.303], [7.396, 5.866, 17.528], [0.551, 3.109, 14.729], [3.332, 8.141, 17.59], [4.718, 2.316, 13.499], [2.472, 1.63, 15.988], [7.015, 3.014, 15.366], [9.789, 6.592, 17.95], [2.652, 4.448, 16.283], [4.785, 5.777, 17.735], [4.244, 5.245, 16.12], [3.835, 6.648, 15.197], [2.236, 3.16, 15.147], [5.754, 4.27, 15.965], [2.75, 7.88, 15.942], [6.182, 4.554, 18.068]]}, "run_times": ["melt and quench of 2 cells with the learned potential PET-MAD, 64 runs (167 atoms): 2,628 to 5,734 s each on 4 vCPUs (AMD EPYC, Intel Xeon).", "r²SCAN relaxation, 127 runs (167 atoms): 89 to 947 s each on 16 vCPUs (AMD EPYC, Intel Xeon).", "HSE06 single point, 4 runs (167 atoms): 550 to 1,149 s each on 16 vCPUs (AMD EPYC, Intel Xeon)."]}